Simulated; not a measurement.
{"formula": "CsMnHP3O10", "space_group": "C2", "property": "orbital make-up of the electronic states", "method": {"name": "r²SCAN+U (U = 1.7 eV on Mn), with Löwdin's projections of the states", "program": "our DFT code", "known_error": "In our tests on eleven compounds of Cr to Ni, VASP's U, which acts on other orbitals than our DFT code's, gave the d states 1 to 9 points more of the valence edge, in one made the lowest empty state another band's, and moved the d states' centre up by up to 0.4 eV and the anion's p down by up to 0.6 in the five where those were compared, while another choice of orbitals often changes a share by 10 to 60% of itself."}, "notes": ["Our DFT code projects the states on free atoms' orbitals, made orthogonal by Löwdin's method, and our own script averages over energy, so counts and shares are approximate.", "A shell's centre is the mean energy of the middle 80% of its filled states, over all its element's atoms, and its marks are the means around their 10% and 90% points. Its count includes its share of the bonds, so a formally empty shell has one too.", "Energies are from the valence-band top, and states are counted down to −12 eV, or −17 for Cs 5p. A shell may have gaps between its marks, so its centre is a mean and needn't be a level. Weight in a distant band can pull a mark far out, and the centre too.", "The U lowers the filled states of the shell that it acts on and raises the empty ones, so these figures depend on its size.", "The shares of the highest filled and the lowest empty state are means over any states that are degenerate with them. Those within 0.3 eV can differ, since a flatter band nearby can outweigh that state.", "The rest of the states lies in shells that aren't named, such as most elements' outer s, or in no orbital, as between the atoms. Most metals' empty p shells aren't projected on, so their neighbours' counts and shares take in part of that weight.", "The empty d shell of Cs isn't projected on, so the other atoms' shares take in part of that weight.", "These states are calculated without spin–orbit coupling, which would split Cs 5p.", "The remaining notes are on the crystal's structure and ground state.", "In our tests on oxides, the gap in r²SCAN with a U missed measured ones by 0.5 eV on average, and was about as often too wide as too narrow.", "r²SCAN+U can choose the wrong magnetic order, or give one to a crystal that really has none."], "caution": "Some of these results are doubtful; see the notes after them.", "structure": {"cell": {"a": 8.998, "b": 8.678, "c": 6.55, "beta": 113.43}, "sites": [["Cs", "2a", 0, 0, 0], ["Mn", "2b", 0, 0.6671, 0.5], ["H", "2b", 0, 0.2516, 0.5], ["P", "2a", 0, 0.5675, 0], ["P", "4c", 0.177, 0.3836, 0.3931], ["O", "4c", 0.0532, 0.2563, 0.359], ["O", "4c", 0.0653, 0.6553, 0.8584], ["O", "4c", 0.1414, 0.4526, 0.1493], ["O", "4c", 0.1492, 0.8314, 0.5204], ["O", "4c", 0.1634, 0.5139, 0.5408]], "relaxed_in": "r²SCAN+U (U = 1.7 eV on Mn)", "starting_structure": "a measured one from the Crystallography Open Database"}, "values": {"filled_shells": {"Cs 5p": {"electrons_per_atom": 6.0, "centre_eV": -6.18, "lower_mark_eV": -6.4, "upper_mark_eV": -5.3}, "Mn 3d": {"electrons_per_atom": 4.8, "centre_eV": -3.57, "lower_mark_eV": -6.4, "upper_mark_eV": -0.8}, "H 1s": {"electrons_per_atom": 0.4, "centre_eV": -8.06, "lower_mark_eV": -10.0, "upper_mark_eV": -5.7}, "P 3p": {"electrons_per_atom": 1.1, "centre_eV": -6.14, "lower_mark_eV": -10.0, "upper_mark_eV": -2.7}, "O 2p": {"electrons_per_atom": 5.0, "centre_eV": -3.65, "lower_mark_eV": -7.7, "upper_mark_eV": -1.3}}, "shares_within_0.3_eV_of_the_valence_band_top_percent": {"O 2p": 51, "Mn 3d": 42, "P 3p": 1, "the rest": 6}, "shares_within_0.3_eV_of_the_conduction_band_bottom_percent": {"Mn 3d": 64, "O 2p": 22, "P 3p": 2, "the rest": 12}, "shares_of_the_highest_filled_state_percent": {"O 2p": 52, "Mn 3d": 41, "P 3p": 1, "the rest": 6}, "shares_of_the_lowest_empty_state_percent": {"Mn 3d": 67, "O 2p": 18, "P 3p": 3, "the rest": 13}}, "ground_state": {"method": "r²SCAN+U", "program": "our DFT code", "energy_above_hull_meV_per_atom": 0, "magnetic_order": "antiferromagnetic"}, "notes_on_the_results": {"notes": ["What a shell has below the lowest energy that is counted, as in the 2s bands of N, O and F, is left out, so its count can be short. That limit may run through a band here, so the marks and centres of H 1s may depend on it.", "The highest energy at which Cs 5p holds most of the states is −6.12 eV, with no empty range between that and the next filled states.", "The remaining notes are on the crystal's structure and ground state.", "The electrons with a U may settle in several states, and this is the lowest that a search found in this cell."]}, "run_times": {"this_property": ["Our DFT code, r²SCAN+U single point with density of states (32 atoms, 48 k-points, 405-point k-mesh for the density of states, spin-polarised): 2.5 min on 16 vCPUs (AMD EPYC)."]}}